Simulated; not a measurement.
{"formula": "La3Rh2Ag2Si4", "space_group": "Immm", "property": "relaxed structure and formation energy", "method": {"name": "r²SCAN", "program": "dft", "known_error": "On alloys and other crystals with few anions or none in our tests, it missed measured formation enthalpies by 0.05 eV per atom and volumes by 1.5% on average. Its competing phases and elements may have used any of our builds. Put on one zero, their energies agreed within 0.13 meV per atom in nine of ten, but about one magnetic run in fifty ended in another state."}, "notes": ["A learned potential took the relaxation's first steps, and DFT finished it. No distortion of lower symmetry was looked for, except any that an order of spins or orbitals brings, so the crystal may be unstable against one.", "The hull is built from a list of measured and predicted phases of these elements, in the same method. Most of those were relaxed by a learned potential and then loosely by DFT, which in a few left the potential's cell as it was.", "In our tests the cohesive energies of 22 transition metals missed by 0.4 eV per atom on average, and a compound carries its elements' errors in proportion.", "The states at the Fermi level are averaged over about 0.1 eV.", "A label such as La1 counts that element's sites, in the structure's order.", "The formation energy is relative to double hcp La, fcc Rh, fcc Ag and diamond Si.", "Our list of phases has no other structure of this formula, so none was compared."], "values": {"formation_energy_eV_per_atom": -0.831, "energy_above_hull_meV_per_atom": 22, "cohesive_energy_eV_per_atom": 5.11, "band_gap_eV": 0.0, "states_at_fermi_level_per_eV_per_atom": 0.59, "unenhanced_sommerfeld_coefficient_mJ_per_K2_per_mol_of_atoms": 1.38, "density_g_per_cm3": 6.96, "volume_Å3_per_atom": 20.62, "magnetic_order": "none", "dimensions_of_bonding": 3, "is_polar": false, "nearest_neighbours_Å": {"Si–Si": 2.39, "Rh–Si": 2.42, "Ag–Si": 2.51, "La–Si": 3.22}, "neighbours": {"La1": "8 Si at 3.22 Å and 4 Ag at 3.27 Å", "La2": "6 Si (4 at 3.26 and 2 at 3.36 Å), 4 Ag at 3.26 Å and 4 Rh (2 at 3.28 and 2 at 3.29 Å) [1 more Si at 3.72 Å]", "Rh": "4 Si (2 at 2.42 and 2 at 2.46 Å), 4 Rh at 2.99 Å and 4 La (2 at 3.28 and 2 at 3.29 Å)", "Ag": "3 Si (2 at 2.51 and 1 at 2.60 Å) and 6 La (4 at 3.26 and 2 at 3.27 Å)", "Si1": "1 Si at 2.39 Å, 2 Ag at 2.51 Å and 6 La (4 at 3.22 and 2 at 3.36 Å)", "Si2": "4 Rh (2 at 2.42 and 2 at 2.46 Å), 1 Ag at 2.60 Å and 4 La at 3.26 Å [1 more La at 3.72 Å]"}, "lowest_mixture_of_other_formulas": [{"formula": "LaAgSi", "space_group": "P6_3/mmc", "share_of_atoms": 0.545, "formation_energy_eV_per_atom": -0.622, "structure_is_by_analogy": true}, {"formula": "LaRh2Si2", "space_group": "I4/mmm", "share_of_atoms": 0.455, "formation_energy_eV_per_atom": -1.129, "structure_is_from": "the Materials Project"}], "energy_above_that_mixture_meV_per_atom": 22}, "structure": {"cell": {"a": 4.192, "b": 4.277, "c": 25.303}, "sites": [["La", "2a", 0, 0, 0], ["La", "4j", 0.5, 0, 0.3492], ["Rh", "4i", 0, 0, 0.2496], ["Ag", "4j", 0.5, 0, 0.0994], ["Si", "4i", 0, 0, 0.4528], ["Si", "4j", 0.5, 0, 0.2021]], "relaxed_in": "r²SCAN", "before_relaxation": {"source": "a calculated one from the Open Quantum Materials Database", "space_group": "Immm", "cell": {"a": 4.179, "b": 4.291, "c": 25.358}, "sites": [["La", "2a", 0, 0, 0], ["La", "4j", 0.5, 0, 0.3494], ["Rh", "4i", 0, 0, 0.2497], ["Ag", "4j", 0.5, 0, 0.0992], ["Si", "4i", 0, 0, 0.453], ["Si", "4j", 0.5, 0, 0.2013]]}}, "notes_on_the_results": {"notes": ["No lower state came from starting with parallel or opposed spins."]}, "run_times": {"relaxation_and_ground_state": ["The learned potential PET-MAD, first guess at the structure, which DFT may not use (11 atoms): 16 s on 4 vCPUs (AMD EPYC).", "r²SCAN single point, 8 runs (11 atoms): from 11 s (144 k-points, light settings) to 42 s (144 k-points, spin-polarised, light settings) on 4 vCPUs (AMD EPYC), summing to 3.0 min.", "r²SCAN single point, 5 runs (22 atoms, spin-polarised, light settings): from 15 s to 40 s (both of those: 100 k-points) on 16 vCPUs, summing to 1.8 min.", "r²SCAN relaxation (11 atoms, 200 k-points, 5 steps): 13 s on 16 vCPUs (AMD EPYC).", "r²SCAN single point with band energies (11 atoms, 200 k-points, bands at 174 k-points): 10 s on 16 vCPUs (AMD EPYC).", "Together these used 48 vCPU-minutes."]}}